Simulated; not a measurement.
{"formula": "SnTe", "space_group": "Pnma", "property": "point defect", "of": {"defect": "In on Sn's site"}, "method": {"name": "HSE06 supercell at one k-point, with the atoms held where r²SCAN+rVV10 left them after a search in PBEsol, and corrected for its size", "program": "VASP 6.6.1, with our DFT code for the band gap and the permittivities, and pydefect 0.10.1 for the correction", "known_error": "Twenty donors' levels were 0.13 eV from measured ones on average, but the eight deeper than 0.1 eV were 0.3 off and the worst 1.2."}, "notes": ["Charges from +1 to −1 were calculated, in a supercell of 48 atoms whose images lie 9.5 Å apart. There, at one mean-value k-point, away from Γ, VASP relaxed nine defect structures with PBEsol, and then, with r²SCAN+rVV10, the best at each charge that the defect held. A relaxation stops, often at its first step in the second functional, once it is predicted to gain under 4 meV more in the first or 8 meV in the second, and that gain is counted. One that runs out of steps may have up to 50 meV left. The size correction (after Kumagai and Oba) uses a static permittivity of 26 to 54 by axis.", "Only the nearest neighbours are listed, so longer bonds may be left out."], "caution": "Some of these results are doubtful; see the notes after them.", "values": {"host_band_gap_eV": 0.47, "stable_charges": null, "transition_levels": [{"charges": "+1/-1", "above_valence_band_eV": null, "below_conduction_band_eV": null}]}, "structure": {"cell": {"a": 12.256, "b": 4.429, "c": 4.748}, "sites": [["Sn", "4c", 0.12, 0.25, 0.0922], ["Te", "4c", 0.358, 0.25, 0.0112]], "relaxed_in": "r²SCAN+rVV10", "starting_structure": "a calculated one from the Open Quantum Materials Database"}, "ground_state": {"method": "r²SCAN+rVV10", "program": "our DFT code", "energy_above_hull_meV_per_atom": 13, "magnetic_order": "none"}, "notes_on_the_results": {"notes": ["VASP then ran HSE06 on three of the defect's structures and on the perfect cell, with the atoms held. Those are the states that were stable in r²SCAN or might become so, and the hybrid hasn't tested any other charge. The valence-band top is the perfect cell's highest level, moved by r²SCAN's step from its k-point to the true top, and the gap of 0.5 eV is HSE06's by our DFT code. These values leave out spin–orbit coupling, which narrows the ground state's gap by 0.08 eV.", "A carrier is widely spread in the hybrid. In so small a cell its exchange with itself and the size correction then make its level too deep, so that isn't settled.", "As the Fermi level rises through the gap, the defect's charge seems to go from +1 to −1. (+1/−1) isn't settled, and came out 0.00 eV above the valence-band top and 0.46 eV below the conduction-band bottom. It takes more than one electron at once, but there the charge 0 lies 0.00 eV higher by a hydrogen-like estimate, so near that a negative U isn't shown.", "Counting from the valence-band top, the study from r²SCAN+rVV10's energies, in the same gap, has (0/−1) shallow, under 0.01 eV from the valence-band top by a hydrogen-like model.", "At a charge of −1, it has 6 Te at 3.13 to 3.68 Å and 2 Sn at 3.54 Å, where Sn had 6 Te at 2.94 to 3.72 Å. At a charge of +1, it has 5 Te at 2.81 to 3.41 Å, where Sn had 5 Te at 2.94 to 3.55 Å, and lies 0.5 Å off the site.", "At a charge of +1 a carrier has a wide orbital, which in so small a cell gains up to 0.08 eV too much by exchange with itself, so it may be bound that much less.", "The remaining notes are on the crystal's structure and ground state.", "The crystal lies 13 meV per atom above another structure of this formula, a measured one (COD 4031692) in space group Fm-3m.", "In r²SCAN+rVV10, a gap as narrow as this crystal's is often half the real one, or less."]}, "run_times": {"this_property": ["Our DFT code, r²SCAN single point, 2 runs (8 atoms): 8 s (40 k-points) and 15 s (168 k-points) on 4 vCPUs (AMD EPYC).", "Our DFT code, r²SCAN single point with band energies (8 atoms, 100 k-points, bands at 121 k-points): 8 s on 16 vCPUs (AMD EPYC).", "Our DFT code, r²SCAN single point with band energies, 4 runs (8 atoms): from 10 s (72 k-points, bands at 4 k-points) to 14 s (100 k-points, bands at 10 k-points) on 4 vCPUs, summing to 48 s.", "Our DFT code, HSE06 single point with band energies (8 atoms, 72 k-points, bands at 8 k-points): 3.0 min on 16 vCPUs (AMD EPYC).", "Our DFT code, r²SCAN DFPT Γ-point phonons, permittivity and Born charges with their ground state (8 atoms, 168 k-points, further k-points of its own for the field's response): 1.7 min on 16 vCPUs (AMD EPYC).", "pydefect, finite-size charge corrections, 10 runs: 2 to 4 s each on 4 vCPUs, summing to 27 s.", "Its runs, timed or not, include those on the perfect crystal, and the semilocal search for the defect's structures."]}}